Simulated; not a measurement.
{"formula": "YbIn3", "space_group": "Pm-3m", "property": "sound speeds, the Debye temperature, and rough estimates of the thermal conductivity", "method": {"name": "Christoffel's equation for sound, starting from the crystal as relaxed in MS2", "program": "VASP 6.6.1", "run_in": "MS2", "by_quantity": ["Debye temperature, longitudinal speed of sound, transverse speed of sound: MS2, from the elastic constants"], "in_general": "The elastic constants, from strained cells in the ground state's own method, give the speeds and the Debye temperature. Cahill's model gives the conductivity of a glass, and Slack's formula a rough one for the crystal, with no scattering calculated and the anharmonicity guessed from Poisson's ratio. In our test on 51 measured crystals, with r²SCAN's elastic constants, Slack's was typically off by a factor of 2.6, either way. The ground state's own program gives the stresses. Our own scripts fit the elastic constants to them, and apply the published formulas."}, "values": {"longitudinal_sound_speed_of_a_polycrystal_in_km/s": 3.36, "shear_sound_speed_of_a_polycrystal_in_km/s": 1.95, "Debye_mean_of_the_sound_speeds_in_km/s": 2.16, "highest_sound_speed_in_any_direction_in_km/s": 3.46, "lowest_sound_speed_in_any_direction_in_km/s": 1.78, "acoustic_impedance_of_a_polycrystal_in_MRayl": 30.5, "Debye_temperature_from_the_elastic_constants_in_K": 224, "least_lattice_thermal_conductivity_at_300_K_by_Cahill's_model_in_W/(m_K)": 0.47, "lattice_thermal_conductivity_at_300_K_by_Slack's_formula_in_W/(m_K)": null}, "structure": {"cell": {"a": 4.56}, "sites": [["Yb", "1a", 0, 0, 0], ["In", "3c", 0, 0.5, 0.5]], "relaxed_in": "MS2", "starting_structure": "a measured one from the Crystallography Open Database"}, "notes_on_the_results": {"notes": ["Sound, from the elastic constants by VASP's MS2: in a polycrystal 3.36 km/s lengthwise and 1.95 in shear, from a bulk modulus of 56.3 GPa, a shear modulus of 34.6 GPa and a density of 9.06 g/cm³. Its acoustic impedance is 30.5 MRayl.", "The three waves' speeds in km/s are 3.23, 2.08 and 2.08 along a. Over all directions they range from 1.78 to 3.46.", "Debye temperature: 224 K, from a mean speed of 2.16 km/s, which is over the single crystal's directions and weights the slowest waves most.", "Cahill's model gives 0.47 W/(m K) at 300 K for the conductivity that its lattice would have as a glass, which is roughly the least that it could have.", "In MS2 it is a metal, whose electrons carry and scatter heat, so Slack's estimate is left out."]}, "run_times": {"this_calculation": ["The learned potential PET-OMat, finite-difference Hessian to precondition DFT's relaxation, 2 runs (4 atoms): 2 s each on 4 vCPUs (AMD EPYC).", "VASP, MS2 relaxation in a fixed cell for the elastic constants, 2 runs (4 atoms, 16×16×16 k-mesh, 1 step): 9.9 to 14 min each on 32 vCPUs.", "Together these used 13 vCPU-hours."]}}